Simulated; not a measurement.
{"formula": "Sr3Ni4Ge4", "space_group": "Immm", "property": "Bader charges", "method": {"name": "r²SCAN, with Bader's analysis of the density", "program": "our DFT code", "known_error": "In our tests on over 100 crystals, our DFT code's and VASP's mean charges of an element differed by 0.01 e in the median, and by about 0.3 e at most, in perchlorates, where our DFT code's match a calculation with all the electrons."}, "notes": ["Sites are numbered by element in the order of the structure's list, and are given only where an element's atoms differ by 0.05 e or more.", "A Bader charge is not an oxidation state: in a salt it's usually smaller, and in an alloy it also counts how the atoms share the space.", "Our own script averages the atoms' charges, and gives any maximum of the density on a bond between two like atoms of a non-metal or metalloid to those atoms.", "Electrons between the atoms, as in an electride, count as an atom's unless the density has a maximum there."], "values": {"mean_charges_e": {"Sr": 1.37, "Ni": -0.42, "Ge": -0.61}, "charges_of_unlike_sites_e": {"Ni1": -0.29, "Ni2": -0.55, "Ge1": -0.79, "Ge2": -0.42}, "mean_basin_volumes_Å3": {"Sr": 18.2, "Ni": 17.8, "Ge": 22.9}}, "structure": {"cell": {"a": 4.161, "b": 4.38, "c": 23.873}, "sites": [["Sr", "2a", 0, 0, 0], ["Sr", "4j", 0.5, 0, 0.149], ["Ni", "4i", 0, 0, 0.2481], ["Ni", "4j", 0.5, 0, 0.3981], ["Ge", "4i", 0, 0, 0.4473], ["Ge", "4j", 0.5, 0, 0.2968]], "relaxed_in": "r²SCAN", "starting_structure": "a calculated one from the Open Quantum Materials Database"}, "ground_state": {"method": "r²SCAN", "program": "our DFT code", "energy_above_hull_meV_per_atom": 58, "magnetic_order": "none"}, "run_times": {"this_property": ["Our DFT code, r²SCAN single point with Bader charges (11 atoms, 480 k-points): 15 s on 16 vCPUs (AMD EPYC)."]}}